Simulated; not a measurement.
{"formula": "Li8N2Se", "space_group": "I4_1md", "property": "point defect", "of": {"defect": "Fe on Li's site", "site": ["Li", "4a", 0, 0, 0.4229]}, "method": {"name": "r²SCAN supercell at one k-point, searched from several starting structures in PBEsol, relaxed in VASP, given its energies by single points in our DFT code, corrected for its size, and set against HSE06's band edges", "program": "VASP 6.6.1 for the supercells' structures, with our DFT code for their energies, our DFT code for the band edges and the permittivity, and pydefect 0.10.1 for the correction", "known_error": "Twenty-nine levels of Ti to Cu, nearly all in tetrahedral semiconductors, were 0.2 eV from measured ones on average, but both in gaps of over 3.5 eV were 0.8 too high; formation energies were 0.5 eV off for Schottky and Frenkel pairs, nearly all in halides, and a like calculation of neutral oxygen vacancies was 0.8 eV off. All those tests but the oxygen vacancies' had VASP's energies for the supercells, and not our DFT code's. The cells weren't relaxed again in our DFT code, which would usually change the energies only slightly. A capture's relaxation and emission peak are more sensitive to that."}, "notes": ["Aligned by the mean electrostatic potential, HSE06's valence-band top lies 0.59 eV below r²SCAN's, and its conduction-band bottom 0.12 eV below r²SCAN's, whose gap is 2.53 eV with the supercell's settings. Unless it is said below, a deep level stays put while those edges move, so its depth changes by that edge's shift.", "The remaining notes are on the crystal's structure and ground state.", "The gap in r²SCAN is typically 20 to 30% too narrow, by our tests."], "caution": "Some of these results are doubtful; see the notes after them.", "values": {"host_band_gap_eV": 3.0, "stable_charges": [3, 2, 1, 0], "transition_levels": [{"charges": "+3/+2", "above_valence_band_eV": 0.44, "below_conduction_band_eV": 2.56}, {"charges": "+2/+1", "above_valence_band_eV": 0.84, "below_conduction_band_eV": 2.16}, {"charges": "+1/0", "above_valence_band_eV": 1.62, "below_conduction_band_eV": 1.38}], "formation_energy_with_fermi_level_at_valence_band_top_eV": {"+3": -1.73, "+2": -1.29, "+1": -0.45, "0": 1.17, "-1": 4.64}, "formation_energy_with_fermi_level_in_mid_gap_eV": 1.05, "growth_for_these_energies": {"favours_the_defect": "most", "chemical_potentials_from_elements_at_0_K_eV": {"Fe": 0.0, "Li": -0.08}, "in_equilibrium_with": ["elemental Fe", "solid Li₂Se from the Materials Project", "solid Li₃FeN₂ from the Materials Project"]}, "unpaired_electrons": {"+3": 4, "+2": 5, "+1": 4, "0": 3}, "capture_of_a_carrier": {"charge_before": 0, "captures": "hole", "zero_phonon_line_eV": 1.62, "relaxation_energy_eV": 0.6, "mean_phonon_energy_meV": 54, "huang_rhys_factor": 11.2, "classical_barrier_to_nonradiative_capture_eV": 0.43, "emission_peak_if_radiative_eV": 1.02, "emission_width_at_300_K_eV": 0.48}}, "structure": {"cell": {"a": 7.02, "c": 9.897}, "sites": [["Li", "4a", 0, 0, 0], ["Li", "4a", 0, 0, 0.4229], ["Li", "8b", 0, 0.1533, 0.1935], ["Li", "16c", 0.1881, 0.2353, 0.5584], ["N", "8b", 0, 0.2685, 0.3841], ["Se", "4a", 0, 0, 0.7349]], "relaxed_in": "r²SCAN", "starting_structure": "a calculated one from the Materials Project"}, "ground_state": {"method": "r²SCAN", "program": "our DFT code", "energy_above_hull_meV_per_atom": 0, "magnetic_order": "none"}, "notes_on_the_results": {"notes": ["Charges from +3 to −1 were calculated, in a supercell of 88 atoms whose images lie 9.9 Å apart. There, at one mean-value k-point, away from Γ, VASP relaxed 30 defect structures with PBEsol, and then, with r²SCAN, the best at each charge that the defect held. A relaxation stops, often at its first step in the second functional, once it is predicted to gain under 4 meV more in the first or 8 meV in the second, and that gain is counted. One that runs out of steps may have up to 50 meV left. The size correction (after Kumagai and Oba) uses a static permittivity of 18.5 to 18.6 by axis. Of three sites it is on the one that is lowest at a charge of +1, by 0.08 and 1.24 eV in PBEsol. Its other charges were started only there, and on another site its levels may differ. Of the four sites that Li has, only three were calculated.", "The formation energies and levels are from single points in our DFT code with r²SCAN, at the same k-point, on the structures that VASP relaxed: the perfect cell's and the defect's at charges of +3, +2, +1, 0 and −1. The elements' energies are our DFT code's too, as the chemical potentials are. The structures, the spins, the orbitals that decide which states count and the relaxation that follows a capture are VASP's. So are r²SCAN's own gap and band edges above, and the energy by which the perfect crystal traps a carrier, which therefore compares only roughly with the energies here.", "No negative state was found to be stable in the gap (though the crossing (0/−1) lies only 0.46 eV inside the conduction band).", "At a charge of +1, with four unpaired electrons and 86% of the atoms' spin on one Fe, it has 2 N at 1.88 Å, where Li had 2 N at 1.92 Å, and lies 0.4 Å off the site. At a charge of 0, with three unpaired electrons and 92% of the atoms' spin on one Fe, it has 2 N at 1.87 Å, where Li had 2 N at 1.92 Å. At a charge of +2, with five unpaired electrons and 81% of the atoms' spin on one Fe, it has 4 N at 1.95 to 2.16 Å and 2 Li at 2.19 Å, where Li had 2 N at 1.92 Å, and lies 1.2 Å off the site. At a charge of +3, with four unpaired electrons and 84% of the atoms' spin on one Fe, it has 4 N at 1.88 to 2.10 Å and 2 Li at 2.21 Å, where Li had 2 N at 1.92 Å, and lies 1.2 Å off the site.", "At a charge of 0 the defect can capture a hole from the valence-band top, which frees 1.62 eV. The atoms then move, by 2.9 amu^½ Å in mass-weighted distance, and give 0.60 eV to phonons, so the emission peaks at 1.02 eV. Of that relaxation, 0.28 eV is the correction for the cell's size, mostly for the ions' polarisation beyond it. The motion and its forces are only those within the cell. By the forces that set off that motion, the phonons' mean energy is 54 meV, and so the Huang–Rhys factor is 11. That makes the band 0.42 eV wide at half its height in the cold, and 0.48 eV at 300 K. The two states' parabolas cross 0.43 eV up, which is the classical barrier to capture without light. Any error in HSE06's gap passes into these energies. Stiff modes rule the phonons' mean energy, so the Huang–Rhys factor is a lower bound. This isn't the light of a transition within Fe's own d or f shells, which wasn't calculated. The hole is taken from its band's edge, though by this method it first traps itself in this crystal, by 0.40 eV, which would lower the zero-phonon line by as much. In our tests in GaN, this method's emission peaks were 0.15 to 0.9 eV too low.", "At a charge of +3 and +2 at least one starting structure didn't settle, or rearranged the whole cell, and is left out. Where Fe has a partly filled d or f shell, its levels are less sure, since r²SCAN misplaces such a shell.", "N₂ is taken as no richer than at 1000 K and 1 bar, and all else is at 0 K. With the Fermi level less than 0.65 eV above the valence-band top its energy is below zero, so it would form until it had pushed the Fermi level back.", "The level (+3/+2) lies inside r²SCAN's own valence band, and would leave the gap if it moved with that edge to HSE06's. By this method, the last hole at a charge of +3 is bound hardly more deeply, if at all, than one that traps itself in the perfect crystal, which gains 0.40 eV with its self-interaction avoided. So it may belong or pass to the host, and that charge may not be stable. Only the nearest neighbours are listed, so longer bonds may be left out. HSE06 often makes so wide a gap too narrow, by a few tenths of an eV or, in the widest, by over 2 eV, so levels may lie further from one edge or both than is given, and one just inside the true gap may be missed. The edges' error also passes into the formation energies of charged states, and of those with a shallow or localised carrier."]}, "run_times": {"this_property": ["Our DFT code, r²SCAN single point (22 atoms, 75 k-points): 10 s on 4 vCPUs (Intel Xeon).", "Our DFT code, HSE06 single point with band energies (22 atoms, 75 k-points, bands at 4 k-points): 1.8 min on 16 vCPUs (Intel Xeon).", "Our DFT code, r²SCAN single point with band energies (22 atoms, 75 k-points, bands at 4 k-points): 12 s on 4 vCPUs (Intel Xeon).", "Our DFT code, r²SCAN DFPT Γ-point phonons, permittivity and Born charges with their ground state (22 atoms, 75 k-points, further k-points of its own for the field's response): 41 s on 16 vCPUs (AMD EPYC).", "pydefect, finite-size charge corrections, 31 runs: 2 to 4 s each on 4 vCPUs (AMD EPYC), summing to 87 s.", "Our DFT code, r²SCAN single point, 6 runs (88 atoms, 1 k-point): from 24 s to 2.0 min (spin-polarised, charged cell) on 4 vCPUs (Intel Xeon), summing to 6.0 min.", "Its runs, timed or not, include those on the perfect crystal, and any on an element, but not those behind its hull of competing phases."]}}